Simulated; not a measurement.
{"formula": "Sr2CuZn3", "space_group": "Fmmm", "property": "optical response and colour of a metal", "method": {"name": "r²SCAN", "program": "dft", "known_error": "In our tests on 21 metals, its reflectance near 633 nm missed the measured one by 4 percentage points in the median, but by 19 to 28 in copper, TiN and AuAl₂, and in an earlier test by 38 in VN."}, "notes": ["The spectrum is that of independent particles, without local fields or spin–orbit coupling. The free electrons' damping isn't calculated, but taken as 0.1 eV. The transitions between bands are smeared by 0.1 eV, and their lifetimes, which would smooth peaks and dips, are left out.", "A reflectance is a flat surface's at normal incidence, and the colour is that of its mirror reflection in daylight. They and ε are means over polarisations. The film is free-standing and has that mean ε, and the sunlight is AM1.5G. The sphere is far smaller than the wavelength, and a value for a range is a mean over photon energy.", "The lowest plasmon is taken as the first energy at which ε₁ rises through zero with an ε₂ under 2, or under 5 if that zero is sharp. The strongest peak of energy loss can lie far higher. Over 8 eV ε₁ often grazes zero, so the plasmon can be many eV wide, and another zero could have counted. Its energy hasn't been tested against measurement."], "values": {"unscreened_plasma_energy_of_free_electrons_eV": 5.39, "least_unscreened_plasma_energy_over_polarisations_eV": 4.53, "polarisation_of_plasmon_and_onset": "along c", "lowest_plasmon_eV": 10.39, "interband_onset_eV": null, "reflectance_percent": {"450 nm": 67, "550 nm": 67, "633 nm": 66, "650 nm": 68}, "permittivity_at_633_nm": {"ε1": -13, "ε2": 7.3}, "interband_ε2": {"0.5 eV": 59, "0.75 eV": 21, "1 eV": 11, "1.25 eV": 17, "1.5 eV": 18, "2 eV": 6.6, "3 eV": 4.2, "5 eV": 2.7}, "plasmonic_quality_−ε1/ε2_at_633_nm": 1.8, "colour_CIELAB": {"L*": 85, "a*": -1, "b*": 0, "C*": 1}, "sunlight_absorbed_by_an_opaque_piece_percent": 27, "daylight_through_a_10_nm_film_percent": 47, "width_of_hyperbolic_range_eV": 0.0, "absorption_of_a_small_sphere_in_water_um2_per_um3": {"400 to 700 nm": 30, "700 to 1350 nm": 7.1}, "mean_interband_ε2_from_800_to_2500_nm": 21}, "structure": {"cell": {"a": 8.771, "b": 8.799, "c": 15.239}, "sites": [["Sr", "8f", 0.25, 0.25, 0.25], ["Sr", "8g", 0.2471, 0, 0], ["Cu", "8i", 0, 0, 0.1668], ["Zn", "8i", 0, 0, 0.3305], ["Zn", "16m", 0, 0.2459, 0.0849]], "relaxed_in": "r²SCAN", "starting_structure": "a calculated one from the Alexandria database"}, "ground_state": {"method": "r²SCAN", "program": "dft", "energy_above_hull_meV_per_atom": 22, "magnetic_order": "none"}, "notes_on_the_results": {"notes": ["The free electrons' plasma energy is 5.39 eV (4.5 along a, 5.7 along b and 5.8 along c). The plasmon is given for light polarised along c, where the crystal conducts best. With the transitions between bands, the lowest plasmon lies at 10.39 eV, where that polarisation's ε₁ rises through zero and ε₂, with the free electrons' part, is 0.61.", "Up to 8 eV, the mean ε₂ of the transitions between bands has local peaks of 19 at 1.4 eV and 3.4 at 5.4 eV. For light polarised along c, the ε₂ of the transitions between bands is already over 1 at 0.3 eV, the lowest energy that is looked at, so no onset is given. A clear window, in which it stays under 1 just above the plasmon, is looked for only where the plasmon lies under 5 eV.", "At 633 nm, by axis, ε is −0.46 + 4.1i along a, −19 + 8.8i along b and −19 + 8.9i along c. Depending on the polarisation, it reflects 31% along a, 84% along b and 83% along c, a contrast of 53 points.", "Between 0.5 and 5 eV, a small sphere of it in water absorbs with its most prominent peak at 3.56 eV, where its cross-section for each volume is 116 μm² per μm³ and ε is −3.0 + 2.5i for the polarisation that absorbs most. The sphere's plasmon needs ε₁ near −3.5 and a small ε₂.", "From 4.26 eV to 5.52 eV, ε₁ is negative for one polarisation and positive for another, and that is the widest of several such stretches. But to count as hyperbolic it has to be larger in size than ε₂ in both, and no such range is 0.05 eV wide. Within that stretch it comes nearest at 4.93 eV, where ε is 1.0 + 3.0i along a, −0.83 + 2.4i along b and −0.73 + 2.5i along c."]}, "run_times": {"this_property": ["r²SCAN single point with independent-particle optics (12 atoms, 200 k-points, 100-point k-mesh for the optics, 179 bands, k·p interpolation between the k-points): 6.5 min on 4 vCPUs (Intel Xeon)."]}}